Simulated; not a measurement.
{"formula": "Sr2Ag2NiO2Se2", "space_group": "I4/mmm", "property": "refractive index and optical absorption", "method": {"name": "r²SCAN by independent particles, moved to HSE06's gap, without excitons, local fields, phonons or spin–orbit coupling", "program": "dft", "known_error": "We have no test on magnets, and in our tests on 54 other crystals with direct gaps over 1.2 eV, it missed the refractive index measured below the gap by 3% on average."}, "notes": ["In a magnet one shift for all transitions is crude, and those within an ion's own shell, which colour many such crystals, are missing.", "The onsets share the error of HSE06's gap. In our tests on 44 magnetic insulators of 3d metals, HSE06 missed the measured gap, mostly an edge of absorption, by 0.7 eV on average, and was usually too wide.", "The remaining notes are on the crystal's structure and ground state.", "r²SCAN can choose the wrong magnetic order, or give one to a crystal that really has none."], "caution": "Some of these results are doubtful; see the notes after them.", "structure": {"cell": {"a": 4.102, "c": 19.354}, "sites": [["Ag", "4d", 0, 0.5, 0.25], ["Sr", "4e", 0, 0, 0.4187], ["Ni", "2a", 0, 0, 0], ["O", "4c", 0, 0.5, 0], ["Se", "4e", 0, 0, 0.1537]], "relaxed_in": "r²SCAN", "starting_structure": "a calculated one from the Open Quantum Materials Database"}, "values": {"refractive_index_at_long_wavelengths": 2.55, "electronic_permittivity": 6.51, "refractive_index_at_589_nm": 2.85, "refractive_index_at_589_nm_by_polarisation": {"across c": 2.57, "along c": 3.34}, "birefringence_at_long_wavelengths": 0.304, "birefringence_at_589_nm": 0.781, "abbe_number": null, "onset_of_direct_absorption_at_1_per_μm_eV": 1.81, "onset_above_band_gap_eV": 0.1, "onset_of_direct_absorption_at_10_per_μm_eV": 2.52, "direct_absorption_at_589_nm_per_μm": 3.1, "efficiency_of_an_ideal_solar_cell_0.5_μm_thick_by_direct_absorption_percent": 24.7}, "ground_state": {"method": "r²SCAN", "program": "dft", "energy_above_hull_meV_per_atom": 22, "magnetic_order": "antiferromagnetic"}, "notes_on_the_results": {"notes": ["Every transition is moved up by 0.84 eV, which makes the least direct gap 1.71 eV, as in HSE06. That is also its band gap.", "The transition across r²SCAN's least direct gap is weak: its Kane energy 2|p|²/m is 0.01 eV, as a mean over polarisations (0.02 across c and 0.00 along c). The first transition at that point whose mean Kane energy is 1 eV or more lies 2.04 eV higher.", "Some polarisation reaches 1 per μm at 1.79 eV, and at 2.10 eV all of them do, a spread of 0.31 eV. By axis, it is first reached at 1.79 eV across c and 2.10 eV along c.", "Up to 9 eV, the mean ε₂, smoothed, has peaks of 3.9 at 2.7 eV, 5.2 at 4.1 eV, 7.9 at 6.9 eV and 6.6 at 7.9 eV.", "Light of 589 nm lies above the direct gap, so the index there is the real part of a complex one, which we haven't tested and which can change fast with the wavelength. The mean index rises by 0.3640 from 656 to 486 nm, for an Abbe number of 5.1, which doesn't count, since the crystal absorbs at or near those wavelengths.", "Sunlight (AM1.5G) offers 22.3 mA/cm² above the band gap of 1.71 eV, of which a film 500 nm thick on a mirror, with no reflection at its front, absorbs 19.1. With only the radiative loss of a perfect absorber with that gap, a film's efficiency would be 24.7%.", "The order of its spins splits polarisations that the given structure makes alike, so the spread of the onsets is unsure, and the birefringence may owe something to that order.", "The remaining notes are on the crystal's structure and ground state.", "Without a U, the gap in r²SCAN of a compound with moments on an open d shell can be several times too narrow."]}, "run_times": {"this_property": ["HSE06 single point with band energies (18 atoms, 24 k-points, bands at 2 k-points, spin-polarised): 3.3 min on 16 vCPUs (AMD EPYC).", "r²SCAN single point with independent-particle optics, 2 runs (18 atoms, 128 k-points, spin-polarised): 61 s (1 k-point for the optics, 55 empty bands) and 10 min (95 empty bands) on 16 vCPUs (AMD EPYC).", "Together these used 4.0 vCPU-hours."]}}